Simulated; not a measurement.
{"series": "Ions by the loss of OMe from TiClₙ(OMe), in the gas", "what_changes": "the number of Cl ligands, n", "about": "These values are gathered from the members' own records, and the series may have further members that aren't given here. A pair of members is compared in the methods that have both. The methods disagree on it if two put it in opposite orders, each by more than any stated margin, and it's otherwise too close to tell if one is within that margin. Signs are counted likewise. A percentage is null where the mean size is within the margin. Agreement between methods doesn't show that they're right.", "quantities": [{"quantity": "the threshold at 0 K of dissociative attachment, with the electron on what is lost, in eV", "methods_and_checks": ["A threshold is the least energy that an electron has to bring for the parts at rest, with no barrier or resonance calculated, and a negative one means that the step gives out energy. Single points in PySCF, in a triple-zeta basis with diffuse functions (quadruple zeta for CCSD(T)), on ωB97X-D3(BJ) structures, with a shared spin–orbit shift and, unless the value is vertical, zero-point energy. A member may never have been made. Each ion has the lowest form that any start reached. Other isomers weren't searched for, and may lie lower. Thresholds of attachment aren't checked against measurements."], "members": [{"member": "e⁻ + Ti(OMe) → Ti + OCH3⁻", "note": "The methods disagree on the spin of Ti(OMe): the doublet is lower in ωB97M-V, by up to 0.06 eV. The relaxed Ti(OMe) is taken as the quartet in every method. The methods disagree on the spin of Ti: the quintet is lower in r²SCAN-D4, by up to 0.37 eV. The relaxed Ti is taken as the triplet in every method.", "ωB97M-V": 2.33, "PBE0-D3(BJ)": 2.75, "r²SCAN-D4": 3.14, "B2GP-PLYP-D3(BJ)": 2.35, "CCSD(T)": 2.35}, {"member": "e⁻ + TiCl(OMe) → TiCl + OCH3⁻", "ωB97M-V": 3.28, "PBE0-D3(BJ)": 3.25, "r²SCAN-D4": 3.29, "B2GP-PLYP-D3(BJ)": 3.45, "CCSD(T)": 3.57}, {"member": "e⁻ + TiCl3(OMe) → TiCl3 + OCH3⁻", "note": "ωB97M-V is 0.42 eV from CCSD(T) for this value, so the main value is unsure.", "ωB97M-V": 2.35, "PBE0-D3(BJ)": 2.5, "r²SCAN-D4": 2.77, "B2GP-PLYP-D3(BJ)": 2.79, "CCSD(T)": 2.77}], "agreement": {"margin": 0.05, "all methods": {"on_each_member's_sign": {"agree": 3, "disagree": 0}, "on_each_pair's_order": {"agree": 2, "disagree": 1}}, "PBE0-D3(BJ) against ωB97M-V": {"on_each_member's_sign": {"agree": 3, "disagree": 0}, "on_each_pair's_order": {"agree": 2, "disagree": 0, "too_close_to_tell": 1}, "mean_difference": 0.18, "mean_absolute_difference_as_percent_of_the_mean_size": 7.5, "mean_absolute_difference_in_changes_between_members_as_percent_of_their_mean_size": 47.4}, "r²SCAN-D4 against ωB97M-V": {"on_each_member's_sign": {"agree": 3, "disagree": 0}, "on_each_pair's_order": {"agree": 2, "disagree": 0, "too_close_to_tell": 1}, "mean_difference": 0.413, "mean_absolute_difference_as_percent_of_the_mean_size": 15.6, "mean_absolute_difference_in_changes_between_members_as_percent_of_their_mean_size": 84.2}, "B2GP-PLYP-D3(BJ) against ωB97M-V": {"on_each_member's_sign": {"agree": 3, "disagree": 0}, "on_each_pair's_order": {"agree": 2, "disagree": 0, "too_close_to_tell": 1}, "mean_difference": 0.21, "mean_absolute_difference_as_percent_of_the_mean_size": 7.9, "mean_absolute_difference_in_changes_between_members_as_percent_of_their_mean_size": 44.2}, "CCSD(T) against ωB97M-V": {"on_each_member's_sign": {"agree": 3, "disagree": 0}, "on_each_pair's_order": {"agree": 2, "disagree": 0, "too_close_to_tell": 1}, "mean_difference": 0.243, "mean_absolute_difference_as_percent_of_the_mean_size": 9.2, "mean_absolute_difference_in_changes_between_members_as_percent_of_their_mean_size": 42.1}}}, {"quantity": "the threshold at 0 K of dissociative ionisation, in eV", "methods_and_checks": ["A threshold is the least energy that an electron has to bring for the parts at rest, with no barrier or resonance calculated, and a negative one means that the step gives out energy. Single points in PySCF, in a triple-zeta basis with diffuse functions (quadruple zeta for CCSD(T)), on ωB97X-D3(BJ) structures, with a shared spin–orbit shift and, unless the value is vertical, zero-point energy. A member may never have been made. Each ion has the lowest form that any start reached. Other isomers weren't searched for, and may lie lower. The check that follows covers only the members that are marked as within it. On 16 measured thresholds of dissociative ionisation (of halomethanes, three hydrides and three carbonyls), ωB97M-V is off by a mean of 0.25 eV (2.1%), which passes the limit of 3% that was set beforehand, as do its trends."], "members": [{"member": "e⁻ + Ti(OMe) → Ti⁺ + OCH3 + 2 e⁻", "note": "The methods disagree on the spin of Ti(OMe): the doublet is lower in ωB97M-V, by up to 0.06 eV. The relaxed Ti(OMe) is taken as the quartet in every method. ωB97M-V is 0.58 eV from CCSD(T) for this value, so the main value is unsure.", "ωB97M-V": 10.4, "PBE0-D3(BJ)": 10.54, "r²SCAN-D4": 10.64, "B2GP-PLYP-D3(BJ)": 10.66, "CCSD(T)": 10.97}, {"member": "e⁻ + TiCl(OMe) → TiCl⁺ + OCH3 + 2 e⁻", "note": "ωB97M-V is 0.46 eV from CCSD(T) for this value, so the main value is unsure.", "ωB97M-V": 11.66, "PBE0-D3(BJ)": 11.69, "r²SCAN-D4": 11.86, "B2GP-PLYP-D3(BJ)": 11.91, "CCSD(T)": 12.11}, {"member": "e⁻ + TiCl3(OMe) → TiCl3⁺ + OCH3 + 2 e⁻", "ωB97M-V": 12.99, "PBE0-D3(BJ)": 12.85, "r²SCAN-D4": 12.83, "B2GP-PLYP-D3(BJ)": 13.04, "CCSD(T)": 13.17}], "agreement": {"margin": 0.05, "all methods": {"on_each_member's_sign": {"agree": 3, "disagree": 0}, "on_each_pair's_order": {"agree": 3, "disagree": 0}}, "PBE0-D3(BJ) against ωB97M-V": {"on_each_member's_sign": {"agree": 3, "disagree": 0}, "on_each_pair's_order": {"agree": 3, "disagree": 0}, "mean_difference": 0.01, "mean_absolute_difference_as_percent_of_the_mean_size": 0.9, "mean_absolute_difference_in_changes_between_members_as_percent_of_their_mean_size": 10.8}, "r²SCAN-D4 against ωB97M-V": {"on_each_member's_sign": {"agree": 3, "disagree": 0}, "on_each_pair's_order": {"agree": 3, "disagree": 0}, "mean_difference": 0.0933, "mean_absolute_difference_as_percent_of_the_mean_size": 1.7, "mean_absolute_difference_in_changes_between_members_as_percent_of_their_mean_size": 15.4}, "B2GP-PLYP-D3(BJ) against ωB97M-V": {"on_each_member's_sign": {"agree": 3, "disagree": 0}, "on_each_pair's_order": {"agree": 3, "disagree": 0}, "mean_difference": 0.187, "mean_absolute_difference_as_percent_of_the_mean_size": 1.6, "mean_absolute_difference_in_changes_between_members_as_percent_of_their_mean_size": 8.1}, "CCSD(T) against ωB97M-V": {"on_each_member's_sign": {"agree": 3, "disagree": 0}, "on_each_pair's_order": {"agree": 3, "disagree": 0}, "mean_difference": 0.4, "mean_absolute_difference_as_percent_of_the_mean_size": 3.4, "mean_absolute_difference_in_changes_between_members_as_percent_of_their_mean_size": 15.1}}}, {"quantity": "the threshold at 0 K of dissociative attachment, with the electron on what remains, in eV", "methods_and_checks": ["A threshold is the least energy that an electron has to bring for the parts at rest, with no barrier or resonance calculated, and a negative one means that the step gives out energy. Single points in PySCF, in a triple-zeta basis with diffuse functions (quadruple zeta for CCSD(T)), on ωB97X-D3(BJ) structures, with a shared spin–orbit shift and, unless the value is vertical, zero-point energy. A member may never have been made. Each ion has the lowest form that any start reached. Other isomers weren't searched for, and may lie lower. Thresholds of attachment aren't checked against measurements."], "members": [{"member": "e⁻ + Ti(OMe) → Ti⁻ + OCH3", "note": "The methods disagree on the spin of Ti(OMe): the doublet is lower in ωB97M-V, by up to 0.06 eV. The relaxed Ti(OMe) is taken as the quartet in every method.", "ωB97M-V": 3.74, "PBE0-D3(BJ)": 3.74, "r²SCAN-D4": 3.7, "B2GP-PLYP-D3(BJ)": 3.96, "CCSD(T)": 3.99}, {"member": "e⁻ + TiCl(OMe) → TiCl⁻ + OCH3", "ωB97M-V": 3.58, "PBE0-D3(BJ)": 3.65, "r²SCAN-D4": 3.8, "B2GP-PLYP-D3(BJ)": 3.82, "CCSD(T)": 3.82}, {"member": "e⁻ + TiCl3(OMe) → TiCl3⁻ + OCH3", "note": "ωB97M-V is 0.72 eV from CCSD(T) for this value, so the main value is unsure. CCSD(T) is unsure, since its triples move it by 0.97 eV for this value.", "ωB97M-V": 1.63, "PBE0-D3(BJ)": 1.84, "r²SCAN-D4": 2.32, "B2GP-PLYP-D3(BJ)": 2.29, "CCSD(T)": 2.36}], "agreement": {"margin": 0.05, "all methods": {"on_each_member's_sign": {"agree": 3, "disagree": 0}, "on_each_pair's_order": {"agree": 2, "disagree": 1}}, "PBE0-D3(BJ) against ωB97M-V": {"on_each_member's_sign": {"agree": 3, "disagree": 0}, "on_each_pair's_order": {"agree": 3, "disagree": 0}, "mean_difference": 0.0933, "mean_absolute_difference_as_percent_of_the_mean_size": 3.1, "mean_absolute_difference_in_changes_between_members_as_percent_of_their_mean_size": 10.0}, "r²SCAN-D4 against ωB97M-V": {"on_each_member's_sign": {"agree": 3, "disagree": 0}, "on_each_pair's_order": {"agree": 2, "disagree": 1}, "mean_difference": 0.29, "mean_absolute_difference_as_percent_of_the_mean_size": 10.6, "mean_absolute_difference_in_changes_between_members_as_percent_of_their_mean_size": 34.6}, "B2GP-PLYP-D3(BJ) against ωB97M-V": {"on_each_member's_sign": {"agree": 3, "disagree": 0}, "on_each_pair's_order": {"agree": 3, "disagree": 0}, "mean_difference": 0.373, "mean_absolute_difference_as_percent_of_the_mean_size": 12.5, "mean_absolute_difference_in_changes_between_members_as_percent_of_their_mean_size": 20.9}, "CCSD(T) against ωB97M-V": {"on_each_member's_sign": {"agree": 3, "disagree": 0}, "on_each_pair's_order": {"agree": 3, "disagree": 0}, "mean_difference": 0.407, "mean_absolute_difference_as_percent_of_the_mean_size": 13.6, "mean_absolute_difference_in_changes_between_members_as_percent_of_their_mean_size": 23.2}}}]}